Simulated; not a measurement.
{"film": "amorphous In–Ga oxide (In:Ga = 2:1)", "defect": "one added Cl", "series": "Added Cl atoms in amorphous In–Ga oxide (In:Ga = 2:1), from site to site", "method": "Plane-wave PAW DFT in our DFT code, at the one k-point (¼, ¼, ¼) and at the film's own fixed lattice. r²SCAN found the structures, with the middle of a smooth cutoff at 330 eV in the searches and then at 540 eV. HSE06, DD-PBE0 and HISS are single points at those structures, at 510 eV. DD-PBE0 has 1/ε∞ = 0.259 of exact exchange, by the film's calculated ε∞, and HISS is a double range-separated hybrid. An even number of electrons was relaxed without spin, and then tested for a lower magnetic state in r²SCAN, but not in the hybrids. \"HSE06, relaxed\" is no single point, but has each structure converged again in HSE06. At each charge DFT relaxed starting structures about the site. Where a first round of those gave a form of the wanted sort, with an even number of electrons, a learned potential proposed more. The lowest form of that sort was taken, which needn't be the lowest in the cell. Where hops were searched, it then settled, step by step, into any lower minimum that it reaches with its charge kept, either over less than 0.2 eV or, if that minimum is no hop away, by a way no higher than its lowest hop. The film wasn't annealed about it. Only the ion Cl⁻ was searched, between the film's atoms or in the place of an O that it pushes out. The first starts lay within about 3.5 Å of the chosen O, and were followed wherever they relaxed to. A formation energy has the Fermi level at the same method's conduction edge, counts Cl from ½Cl₂ at rest, and has Kumagai and Oba's correction for a charge's images. The edges are from a 2×2×2 mesh through Γ. Electrons that spread over more than a quarter of the atoms are the band's, and give no value. Atoms' charges and spins, lengths and harmonic wavenumbers are r²SCAN's, the last with all but the defect's own atoms held. A free energy adds the ideal gases, those atoms' modes and an O₂'s spin states, less the chosen O's three modes for each O of the film that those atoms include or replace, and no other change in the film's vibrations or edges. To see whether the glass itself had relaxed, each of r²SCAN's forms was undone and relaxed, which can miss a gain. A form one hop away wasn't, and may include one. It's the end of a hop that was recorded, and others may end lower. In, Ga and Zn count as bonded to O, F or N within 2.65, 2.35 and 2.5 Å, and to Cl within 0.35 more. Two anions are bonded within 2.1 Å, or 2.3 with Cl. A metal's count of O leaves out an added O₂. Its bond to O is broken or made if it passes that length by 0.15 Å on both sides. Coordinates are in Å from the middle of the defect's anions, or from the O that has most of a lone hole, as are a form's distances to the chosen site and to other forms. The film's change leaves out any atom that is added or taken out, with its bonds.", "film's_making": "The film is modelled by 8 cubic, periodic and stoichiometric cells of 180 atoms, with no surface and no hydrogen of their own. A learned potential cooled each from a melt, at 10 K/ps from 1,900 to 700 K, at no pressure. r²SCAN relaxed the cells to zero pressure, though a cube keeps a shear stress of about 1 GPa, and aged them: it put a vacancy (neutral, and +2) or a proton at each O, or a hydride beside each metal atom, relaxed, undid that and relaxed again, and kept any form that was over 0.04 eV lower with no O–O or metal–metal bond. A wider search can still find lower ones. A sputtered or ALD film isn't made so, and its structure may differ.", "known_errors": "At 30 sites of ten such defects in three compositions, r²SCAN's search was repeated with up to twice the starts and other random shakes. Of their 55 forms, 51 kept their energy within 0.05 eV. The other four differed by 0.3 to 0.5 eV (20 to 35% of r²SCAN's mean gap), two each way, so a search can miss a lower form. In cells four times as large, relaxed again in r²SCAN at the lower cutoff and with no new search, 55 formation energies moved by 0.13 eV, and 39 levels by 0.12 (root mean squares; both about 9% of that gap). Those of charged added O, of two holes and of two trapped electrons moved by up to 0.5. At the same structures, 16 r²SCAN levels differed in VASP by 0.04 eV, and 47 formation energies by 0.08 (root mean squares; 3 and 6% of that gap).", "lab_check": "No energy or level of this defect in an amorphous film was compared with a measurement, so those and their trends with composition are unchecked. In crystals, the enthalpies of making ZnCl₂, GaCl₃ and InCl₃ from their metals' oxides and Cl₂, with O₂ given off, were compared with measured ones, at 298 K and with r²SCAN's harmonic modes. HSE06's were 0.06 eV off for each Cl (a root mean square; 25% of these small enthalpies), within our bar of 0.2 eV, r²SCAN's 28%, DD-PBE0's 24% and HISS's 9%. HSE06's changes between metals were off by 12% of the measured changes, within our bar of 50%. None has dispersion, which would lower these open crystals, so errors may cancel there. HSE06's gap of amorphous InGaZnO₄ is 21% under measured ones, and DD-PBE0's and HISS's are 8 to 9% over.", "cell": {"atoms": "In48 Ga24 O108", "side_Å": 13.25, "film's_density_g/cm³": 6.44}, "site": "cell 1, site 134, an O that was chosen at random, apart from its cell's others", "cell's_gap_eV": {"r²SCAN": 1.44, "HSE06": 2.44, "DD-PBE0": 3.22, "HISS": 3.4, "HSE06, relaxed": 2.55}, "calculated_static_permittivity_in_the_correction": 14.8, "charges": [{"charge": "−1", "starting_structures": "45", "it_is": "a chloride ion", "its_anions": [{"atom": "Cl", "its_metals_(and_how_many_O_each_has)": "In at 2.51 Å (5 O), In at 2.53 Å (5 O)", "Bader_charge_e": -0.63}], "from_the_chosen_site_Å": 2.46, "film's_change": {"furthest_move": "O by 2.52 Å", "move_over_0.5_Å": "8 O and 1 In", "bonds_broken": "7 In–O", "bonds_made": "6 In–O and 1 Ga–O"}, "atoms_within_3.5_Å_xyz": "Cl 0.00 0.00 0.00; In -0.92 1.49 -1.80; In 2.01 -1.30 -0.81; O 1.23 2.32 1.28; O -2.44 1.66 -0.37; In -0.01 1.37 2.68; O -1.09 -2.28 1.71; O 0.60 -1.79 -2.41; O -2.00 -0.40 -2.32; O 1.87 -2.38 1.00; Ga -1.20 -2.05 -2.17; O 1.76 0.23 2.83; O -1.62 0.05 3.10", "its_own_atoms'_wavenumbers_cm⁻¹": [270, 223, 148], "formation_energy_eV": {"r²SCAN": 0.12, "HSE06": 0.17, "DD-PBE0": -0.2, "HISS": -0.5, "HSE06, relaxed": 0.13}, "of_which_the_images'_correction_in_r²SCAN_eV": 0.06, "to_add_for_a_free_energy_eV": {"against": "1 bar of Cl₂"}}], "note_on_the_runs": "A run of rough relaxations has up to four, with the time of all and the steps of the longest.", "run_times": ["rough r²SCAN relaxations of a search, in our DFT code, 14 runs (180 to 181 atoms): 129 to 1,483 s each on 4 vCPUs (AMD EPYC, Intel Xeon).", "relaxations with a learned potential, and not DFT (181 atoms): 9 s on one shared H100.", "r²SCAN relaxation and single point, in our DFT code (181 atoms): 391 s on 8 vCPUs (Intel Xeon).", "single points in HSE06, DD-PBE0, HISS, with the search for lower states, in our DFT code (181 atoms): 58 s on one H100.", "HSE06 relaxation and single point, in our DFT code (181 atoms): 36 s on one H100.", "r²SCAN force constants by finite differences, in our DFT code, 2 runs (180 to 181 atoms): 180 to 379 s each on 8 vCPUs (AMD EPYC, Intel Xeon).", "the molecule Cl₂ in each method, with its modes, in our DFT code (2 atoms): 129 s on 8 vCPUs (AMD EPYC).", "rough r²SCAN relaxations of a search, in our DFT code (180 atoms): 18 s on one H200.", "r²SCAN relaxation and single point, in our DFT code (180 atoms): 16 s on one H200.", "single points in HSE06, DD-PBE0, HISS, with the search for lower states, in our DFT code (180 atoms): 48 s on one H200.", "HSE06 relaxation and single point, in our DFT code (180 atoms): 24 s on one H200.", "single points in r²SCAN, HSE06, DD-PBE0, HISS, with the search for lower states, in our DFT code (180 atoms): 141 s on one H200.", "single points in HSE06, with the search for lower states, in our DFT code (180 atoms): 38 s on one H200."]}